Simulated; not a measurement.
{"formula": "CaCuO2", "space_group": "Pnma", "property": "orbital make-up of the electronic states", "method": {"name": "r²SCAN+U (U = 3 eV on Cu), with Löwdin's projections of the states", "program": "our DFT code", "known_error": "In our tests on eleven compounds of Cr to Ni, VASP's U, which acts on other orbitals than our DFT code's, gave the d states 1 to 9 points more of the valence edge, in one made the lowest empty state another band's, and moved the d states' centre up by up to 0.4 eV and the anion's p down by up to 0.6 in the five where those were compared, while another choice of orbitals often changes a share by 10 to 60% of itself."}, "notes": ["Our DFT code projects the states on free atoms' orbitals, made orthogonal by Löwdin's method, and our own script averages over energy, so counts and shares are approximate.", "A shell's centre is the mean energy of the middle 80% of its filled states, over all its element's atoms, and its marks are the means around their 10% and 90% points. Its count includes its share of the bonds, so a formally empty shell has one too.", "What a shell has below the lowest energy that is counted, as in the 2s bands of N, O and F, is left out, so its count can be short.", "Energies are from the valence-band top, and states are counted down to −12 eV. A shell may have gaps between its marks, so its centre is a mean and needn't be a level. Weight in a distant band can pull a mark far out, and the centre too.", "The U lowers the filled states of the shell that it acts on and raises the empty ones, so these figures depend on its size.", "The shares of the highest filled and the lowest empty state are means over any states that are degenerate with them. Those within 0.3 eV can differ, since a flatter band nearby can outweigh that state.", "The rest of the states lies in shells that aren't named, such as most elements' outer s, or in no orbital, as between the atoms. Most metals' empty p shells aren't projected on, so their neighbours' counts and shares take in part of that weight.", "The empty d shell of Ca is projected on for the shares, and not for the counts.", "The d shell of Ca is wide enough to take in part of the neighbours' states, so its weight in the filled states can be too high.", "The remaining notes are on the crystal's structure and ground state.", "In our tests on ten oxides and oxychlorides of divalent Cu, the gap in r²SCAN with a U missed measured ones by 0.4 eV on average, and was from 1.0 too narrow to 0.4 too wide.", "r²SCAN+U can choose the wrong magnetic order, or give one to a crystal that really has none."], "caution": "The crystal's structure or ground state is in some doubt; see the notes after the results.", "values": {"filled_shells": {"Cu 3d": {"electrons_per_atom": 9.3, "centre_eV": -3.5, "lower_mark_eV": -5.2, "upper_mark_eV": -1.2}, "O 2p": {"electrons_per_atom": 5.3, "centre_eV": -2.37, "lower_mark_eV": -4.9, "upper_mark_eV": -0.5}}, "shares_within_0.3_eV_of_the_valence_band_top_percent": {"O 2p": 71, "Cu 3d": 25, "Ca 3d": 2, "the rest": 3}, "shares_within_0.3_eV_of_the_conduction_band_bottom_percent": {"Cu 3d": 60, "O 2p": 28, "Ca 3d": 2, "the rest": 9}, "shares_of_the_highest_filled_state_percent": {"O 2p": 72, "Cu 3d": 25, "Ca 3d": 1, "the rest": 1}, "shares_of_the_lowest_empty_state_percent": {"Cu 3d": 57, "O 2p": 30, "Ca 3d": 1, "the rest": 12}}, "structure": {"cell": {"a": 5.36, "b": 3.245, "c": 10.543}, "sites": [["Ca", "4c", 0.0801, 0.25, 0.1398], ["Cu", "4c", 0.4383, 0.25, 0.8884], ["O", "4c", 0.1741, 0.25, 0.7625], ["O", "4c", 0.228, 0.25, 0.4983]], "relaxed_in": "r²SCAN+U (U = 3 eV on Cu)", "starting_structure": "a calculated one from the Alexandria database"}, "ground_state": {"method": "r²SCAN+U", "program": "our DFT code", "energy_above_hull_meV_per_atom": 30, "magnetic_order": "antiferromagnetic"}, "notes_on_the_results": {"notes": ["The remaining notes are on the crystal's structure and ground state.", "Another structure of this formula, one from the Materials Project in space group P4/mmm, lies 18 meV per atom below the crystal.", "In rougher runs, whose k-points may differ, another magnetic order lies only 1.0 meV per Cu above the one that is given, and has a gap in r²SCAN+U that is about 0.3 eV wider.", "The electrons with a U may settle in several states, and this is the lowest that a search found in this cell."]}, "run_times": {"this_property": ["Our DFT code, r²SCAN+U single point with density of states, 2 runs (16 atoms, 120 k-points, 1,122-point k-mesh for the density of states, spin-polarised): 65 to 71 s each on 16 vCPUs (AMD EPYC).", "Of these, the runs added for the analysis of the shells (methods run: r²SCAN+U) used 17 vCPU-minutes.", "Of these, the runs added for the analysis of the band edges (methods run: r²SCAN+U) used 19 vCPU-minutes.", "A calculation may also rest on runs that weren't added for it."]}}